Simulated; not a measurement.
{"formula": "C12H16CaK2N12O16", "space_group": "C2/m", "property": "band gap", "method": {"name": "HSE06, without phonons or spin–orbit coupling, but for the values that name the coupling", "program": "dft"}, "notes": ["Coordinates of k are in the reciprocal axes of the conventional cell."], "values": {"band_gap_eV": 6.19, "gap_type": "indirect", "valence_top_at": "zone-boundary point k = (0, 0, 0.5)", "conduction_bottom_at": "zone-boundary point k = (0, 1, 0)", "least_direct_gap_eV": 6.26, "least_direct_gap_at": "zone-boundary point k = (0, 1, 0)", "band_gap_with_spin_orbit_eV": 6.19}, "structure": {"cell": {"a": 10.487, "b": 16.267, "c": 6.841, "beta": 97.97}, "sites": [["K", "4i", 0.3602, 0, 0.2213], ["Ca", "2a", 0, 0, 0], ["C", "4g", 0, 0.3208, 0], ["C", "4h", 0, 0.3141, 0.5], ["C", "8j", 0.1024, 0.1832, 0.5909], ["C", "8j", 0.1032, 0.1901, 0.0906], ["O", "4g", 0, 0.3962, 0], ["O", "4h", 0, 0.3894, 0.5], ["O", "4i", 0.1058, 0, 0.3318], ["O", "4i", 0.1923, 0, 0.8579], ["O", "8j", 0.1997, 0.1476, 0.676], ["O", "8j", 0.1999, 0.1538, 0.1748], ["N", "4g", 0, 0.1489, 0], ["N", "4h", 0, 0.1414, 0.5], ["N", "8j", 0.1009, 0.2681, 0.59], ["N", "8j", 0.1005, 0.2751, 0.0911], ["H", "8j", 0.0753, 0.0482, 0.398], ["H", "8j", 0.1787, 0.2986, 0.6681], ["H", "8j", 0.1776, 0.306, 0.1687], ["H", "8j", 0.2018, 0.0487, 0.7766]], "relaxed_in": "r²SCAN+rVV10", "starting_structure": "a measured one from the Crystallography Open Database"}, "ground_state": {"method": "r²SCAN+rVV10", "program": "dft", "energy_above_hull_meV_per_atom": 6, "band_gap_eV": 5.07, "magnetic_order": "none"}, "notes_on_the_results": {"notes": ["Spin–orbit coupling doesn't change the gap in r²SCAN on this structure, and so is taken not to change HSE06's."], "on_the_method": {"known_error": "In our tests on 19 crystals other than halides to which it gave over 6 eV, HSE06 missed the measured gap, mostly an edge of absorption, by 0.65 eV on average, and was usually too narrow."}}, "run_times": {"this_property": ["HSE06 single point with band energies (59 atoms, 12 k-points, bands at 5 k-points): 38 s on 16 vCPUs (AMD EPYC).", "r²SCAN single point, 2 runs (59 atoms): 14 s (24 k-points) and 21 s (80 k-points) on 16 vCPUs (AMD EPYC).", "r²SCAN single point with band energies, 2 runs (59 atoms, 24 k-points): 17 s (bands at 32 k-points) and 22 s (bands at 51 k-points) on 16 vCPUs (AMD EPYC).", "r²SCAN+SOC single point with band energies (59 atoms, 24 k-points, with a search for the band edges over many further k-points): 44 s on 16 vCPUs (AMD EPYC).", "Together these used 42 vCPU-minutes.", "Of these, the runs added for a study of the band edges with spin–orbit coupling (methods run: r²SCAN, r²SCAN+SOC) used 31 vCPU-minutes.", "A calculation may also rest on runs that weren't added for it."]}}